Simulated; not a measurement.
{"formula": "Ba2InO3F", "space_group": "P4/nmm", "property": "self-trapping of a carrier as a small polaron", "of": {"carrier": "electron"}, "method": {"name": "r²SCAN supercell at one k-point, searched from several distortions in PBEsol, with the carrier's self-interaction avoided by taking its energy from an orbital of the distorted, neutral cell and its forces from a run with a twentieth of it", "program": "VASP 6.6.1, with our DFT code for the permittivities", "known_error": "In 34 cases in oxides and halides, of which only three were free holes, it agreed with measurement on whether a carrier traps itself."}, "notes": ["A starting distortion around a single atom was calculated for In and Ba, and for no other element.", "Only a few of the crystal's bonds and sites were distorted, so a trap elsewhere isn't ruled out.", "The remaining notes are on the crystal's structure and ground state.", "The gap in r²SCAN is typically 20 to 30% too narrow, by our tests."], "values": {"trapping_energy_eV": 0.0}, "structure": {"origin_choice": 2, "cell": {"a": 4.178, "c": 13.923}, "sites": [["Ba", "2c", 0.25, 0.25, 0.1021], ["Ba", "2c", 0.25, 0.25, 0.3801], ["In", "2c", 0.25, 0.25, 0.7663], ["O", "2c", 0.25, 0.25, 0.9179], ["O", "4f", 0.75, 0.25, 0.2591], ["F", "2c", 0.25, 0.25, 0.5743]], "relaxed_in": "r²SCAN", "starting_structure": "a calculated one from the Materials Project"}, "ground_state": {"method": "r²SCAN", "program": "our DFT code", "energy_above_hull_meV_per_atom": 0, "magnetic_order": "none"}, "notes_on_the_results": {"notes": ["The supercell has 112 atoms, and its images lie 11.8 Å apart. In that cell, at one mean-value k-point, away from Γ, VASP relaxed four starting distortions with PBEsol, in which none bound the electron, and then the likeliest of them with r²SCAN. In r²SCAN, at that k-point, the undistorted cell's lowest empty orbital is 56% on In, 28% on O and 11% on Ba, counting only what lies within spheres about the atoms, which would miss much of it if it is s-like.", "No self-trapped electron was found. From the likeliest starting structure it spread too far to count as localised in both functionals, even when the forces that it exerts on the atoms were artificially increased. So the trapping energy is given as 0. A large polaron, wider than the cell, isn't ruled out."]}, "run_times": {"this_property": ["Our DFT code, r²SCAN single point (14 atoms, 36 k-points): 6 s on 4 vCPUs (AMD EPYC).", "Our DFT code, r²SCAN DFPT Γ-point phonons, permittivity and Born charges with their ground state (14 atoms, 36 k-points, further k-points of its own for the field's response): 23 s on 16 vCPUs (AMD EPYC).", "pydefect, finite-size charge corrections, 2 runs: 5 s each on 4 vCPUs (AMD EPYC)."]}}